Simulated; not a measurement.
{"formula": "CaAl2S4", "space_group": "Cccm", "property": "phonon spectrum", "method": {"name": "harmonic phonons by finite displacements in r²SCAN", "program": "The DFT code for the forces and phonopy 4.13 for the interpolation, with our own scripts for the force constants and sums", "known_error": "In our tests of r²SCAN on insulators without moments, the highest optical frequency at Γ, without any longitudinal shift, was typically 1.3% from the measured one (91 crystals) and the entropy at 298 K 1.2% (62), with nine in ten within about 6 and 4%, but one soft polar mode was 30% too low."}, "notes": ["The force constants are from frozen waves at 6 distinct wavevectors, on a superlattice that is at least 11 Å across.", "The LO–TO splitting is from Born charges and ε∞ found by perturbation theory with r²SCAN.", "The sums over the modes are given whether or not the crystal survives to each temperature, and leave out anharmonicity and thermal expansion.", "An instability between the calculated wavevectors could be missed, as could a weak one to a uniform strain.", "The Debye temperature is that of a Debye spectrum with the same mean frequency, and can lie far from the usual one, which rests on the sound waves.", "The dispersion's lines are in the reciprocal axes of the conventional cell, and run from Γ up to the wave that doubles the primitive cell. A point with * is interpolated, which is least sure for the lowest branches, and can make a real mode imaginary. At ζ = 0 the longitudinal modes have their shift for that direction.", "Wavevectors q are in the reciprocal axes of the conventional cell. After ≡ comes the shortest equivalent one.", "The remaining notes are on the crystal's structure and ground state.", "The gap in r²SCAN is typically 20 to 30% too narrow, by our tests."], "caution": "The crystal's structure or ground state is in some doubt; see the notes after the results.", "values": {"has_imaginary_modes": false, "highest_frequency_cm-1": 532, "optical_frequencies_at_gamma_cm-1": [69, 87, 94, 100, 114, 126, 131, 137, 140, 154, 159, 171, 176, 183, 188, 190, 194, 205, 212, 213, 221, 293, 293, 310, 323, 364, 364, 369, 381, 384, 387, 395, 398, 449, 458, 459, 499, 519, 525], "frequencies_at_zone_boundary_cm-1": {"q = (0, 0, 1/2)": [39, 39, 53, 53, 85, 85, 105, 105, 121, 121, 143, 143, 165, 165, 178, 178, 183, 183, 186, 186, 213, 213, 232, 232, 293, 293, 316, 316, 364, 364, 375, 375, 385, 385, 397, 397, 459, 459, 500, 500, 522, 522], "q = (1/2, 1/2, 0)": [76, 81, 84, 105, 114, 114, 118, 126, 127, 130, 143, 154, 157, 159, 159, 160, 173, 186, 187, 196, 201, 218, 225, 227, 230, 232, 352, 355, 357, 361, 369, 378, 379, 385, 436, 453, 470, 471, 483, 493, 504, 528], "q = (1, 0, 0) ≡ (0, 1, 0)": [79, 85, 98, 98, 102, 103, 108, 110, 112, 129, 135, 149, 155, 155, 157, 171, 182, 185, 192, 199, 202, 202, 215, 217, 291, 293, 324, 338, 365, 366, 369, 375, 375, 381, 410, 413, 451, 498, 499, 502, 525, 530], "q = (1/2, 1/2, 1/2)": [79, 89, 95, 97, 106, 111, 119, 120, 131, 132, 154, 156, 157, 158, 160, 165, 166, 180, 194, 195, 196, 217, 225, 227, 231, 235, 352, 355, 355, 358, 369, 380, 380, 385, 435, 453, 467, 468, 489, 500, 501, 521], "q = (1, 0, 1/2) ≡ (0, 1, 1/2)": [90, 90, 100, 100, 101, 101, 105, 105, 124, 124, 146, 146, 148, 148, 164, 164, 177, 177, 191, 191, 211, 211, 213, 213, 292, 292, 331, 331, 365, 365, 375, 375, 376, 376, 412, 412, 479, 479, 500, 500, 527, 527]}, "dispersion_cm-1": {"(ζ, 0, 0)": {"ζ = 0": [0, 0, 0, 72, 87, 94, 100, 126, 128, 131, 137, 140, 154, 159, 171, 176, 183, 188, 190, 194, 205, 213, 213, 221, 293, 293, 310, 323, 364, 364, 369, 381, 384, 387, 398, 430, 449, 459, 499, 519, 523, 525], "ζ = 1/2*": [77, 87, 90, 98, 100, 118, 119, 123, 139, 140, 142, 143, 149, 155, 160, 166, 180, 181, 183, 196, 209, 212, 226, 227, 228, 231, 352, 353, 359, 364, 375, 378, 378, 379, 441, 446, 469, 472, 484, 488, 509, 530], "ζ = 1": [79, 85, 98, 98, 102, 103, 108, 110, 112, 129, 135, 149, 155, 155, 157, 171, 182, 185, 192, 199, 202, 202, 215, 217, 291, 293, 324, 338, 365, 366, 369, 375, 375, 381, 410, 413, 451, 498, 499, 502, 525, 530]}, "(0, ζ, 0)": {"ζ = 0": [0, 0, 0, 69, 87, 94, 100, 114, 126, 131, 137, 154, 159, 171, 174, 176, 183, 188, 190, 194, 205, 212, 221, 231, 293, 293, 310, 323, 364, 364, 369, 381, 384, 387, 395, 410, 449, 458, 499, 501, 519, 525], "ζ = 1/2*": [41, 54, 82, 94, 94, 96, 106, 117, 118, 129, 130, 147, 160, 163, 170, 172, 179, 181, 187, 194, 209, 214, 219, 220, 292, 292, 316, 329, 366, 366, 369, 379, 381, 381, 404, 412, 450, 480, 498, 501, 522, 528], "ζ = 1": [79, 85, 98, 98, 102, 103, 108, 110, 112, 129, 135, 149, 155, 155, 157, 171, 182, 185, 192, 199, 202, 202, 215, 217, 291, 293, 324, 338, 365, 366, 369, 375, 375, 381, 410, 413, 451, 498, 499, 502, 525, 530]}, "(0, 0, ζ)": {"ζ = 0": [0, 0, 0, 69, 87, 94, 100, 114, 126, 131, 137, 140, 159, 171, 176, 176, 183, 188, 190, 194, 205, 212, 213, 247, 293, 293, 310, 323, 364, 364, 369, 381, 384, 387, 395, 398, 458, 459, 499, 501, 519, 525], "ζ = 1/4*": [19, 27, 45, 59, 75, 99, 106, 113, 115, 128, 139, 143, 160, 173, 175, 177, 182, 185, 188, 191, 212, 213, 216, 243, 293, 293, 312, 321, 364, 364, 371, 379, 384, 387, 396, 398, 459, 459, 499, 500, 520, 524], "ζ = 1/2": [39, 39, 53, 53, 85, 85, 105, 105, 121, 121, 143, 143, 165, 165, 178, 178, 183, 183, 186, 186, 213, 213, 232, 232, 293, 293, 316, 316, 364, 364, 375, 375, 385, 385, 397, 397, 459, 459, 500, 500, 522, 522]}}, "density_of_states": {"bin_width_cm-1": 40, "percent_of_modes": [0, 4, 14, 16, 14, 11, 2, 2, 5, 14, 4, 5, 7, 3]}, "mean_frequency_cm-1": 257, "mean_frequency_by_element_cm-1": {"Ca": 134, "Al": 333, "S": 250}, "debye_temperature_of_the_mean_frequency_K": 494, "widest_gap_cm-1": 17, "branch_groups": [{"branches": 26, "range_cm-1": [0, 293], "kinetic_energy_percent": {"S": 59, "Ca": 23, "Al": 18}}, {"branches": 8, "range_cm-1": [310, 387], "kinetic_energy_percent": {"S": 71, "Al": 29}}, {"branches": 8, "range_cm-1": [395, 532], "kinetic_energy_percent": {"Al": 63, "S": 37}}], "zero_point_energy_meV_per_atom": 47.9, "vibrational_free_energy_meV_per_atom": {"50 K": 48, "100 K": 45, "200 K": 32, "298 K": 10, "600 K": -98, "1000 K": -298}, "vibrational_entropy_J_per_K_mol_atoms": {"50 K": 1.9, "100 K": 7.2, "200 K": 17.6, "298 K": 25.6, "600 K": 41.6, "1000 K": 54.1}, "isochoric_heat_capacity_J_per_K_mol_atoms": {"50 K": 4.5, "100 K": 11.2, "200 K": 18.5, "298 K": 21.5, "600 K": 24.0, "1000 K": 24.6}, "isochoric_specific_heat_at_298_K_J_per_g_K": 0.676, "mean_on_site_force_constant_N_per_m": {"Ca": 48, "Al": 214, "S": 148}, "rms_displacement_along_one_axis_at_298_K_Å": {"Ca": 0.121, "Al": 0.095, "S": 0.1}, "rms_displacement_along_one_axis_at_0_K_Å": {"Ca": 0.059, "Al": 0.052, "S": 0.053}, "rms_displacement_by_axis_at_298_K_Å": {"Ca": {"a": 0.135, "b": 0.117, "c": 0.111}, "Al": {"a": 0.077, "b": 0.103, "c": 0.104}, "S": {"a": 0.09, "b": 0.106, "c": 0.103}}}, "structure": {"cell": {"a": 5.938, "b": 10.189, "c": 10.188}, "sites": [["Ca", "4a", 0, 0, 0.25], ["Al", "8l", 0.0012, 0.2631, 0], ["S", "8k", 0.25, 0.25, 0.1674], ["S", "8l", 0.23, 0.9163, 0]], "relaxed_in": "r²SCAN", "starting_structure": "a calculated one from the Alexandria database"}, "ground_state": {"method": "r²SCAN", "program": "dft", "energy_above_hull_meV_per_atom": 14, "magnetic_order": "none"}, "notes_on_the_results": {"notes": ["The optical frequencies at Γ are without the shift of the longitudinal modes, which takes none above the highest.", "The zone's boundary is listed only where a wave doubles the cell. The softest mode there has 61% of its kinetic energy on S, 24% on Al and 15% on Ca, and moves the atoms mostly along b.", "The remaining notes are on the crystal's structure and ground state.", "The crystal lies 14 meV per atom above another structure of this formula, one from the Materials Project in space group Fddd."]}, "run_times": {"this_property": ["r²SCAN single point, 59 runs: from 10 s (14 atoms, 32 k-points) to 42 s (28 atoms, 16 k-points) on 4 vCPUs (AMD EPYC), summing to 27 min.", "r²SCAN DFPT permittivity and Born charges with their ground state (14 atoms, 32 k-points, further k-points of its own for the field's response): 10 s on 16 vCPUs (AMD EPYC).", "phonopy, phonon spectrum and thermal properties from given force constants (14 atoms): 3 s on 4 vCPUs (AMD EPYC).", "phonopy, phonon density of states from given force constants (14 atoms): 2 s on 4 vCPUs (AMD EPYC).", "phonopy, phonon dispersion from given force constants (14 atoms): 2 s on 4 vCPUs (AMD EPYC).", "Together these used 1.8 vCPU-hours."]}}